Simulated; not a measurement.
{"title": "Electromigration: the electrons' wind on dissolved Zn as it jumps into a vacancy of Nb", "method": "Plane-wave PAW DFT, at 570 eV with a Fermi–Dirac smearing of 0.1 eV and no spin–orbit coupling, in a cell of 64 sites at the cold lattice. r²SCAN relaxed this named jump's ends, from shaken starts, and its path, by a nudged elastic band of five images, and searched its start and top for lower electronic states. Other routes through the crystal weren't searched here. On a spline through that band, and with no further relaxation, 11 images (half of them by symmetry) gave self-consistent Hamiltonians on 5×5×5 k-points, which the program projected on s, p and d orbitals on 2×2×2. The highest energy is that of a parabola through the top three. The wind is from our own script, and not from that program. It sets each Hamiltonian into the infinite crystal, solves for the scattered waves at the Fermi level (broadened by 0.06 eV) to all orders, fills them as a current would with one relaxation time for all, and sums their work on the atom and its yielding neighbours. Between images it interpolates the Hamiltonians by a cubic, and takes more points of that wherever the force peaks. PBEsol, RPBE and LAK take the same path, scaled to each one's own volume of the crystal, and start from the same spin state. This is a jump in the bulk, whereas atoms in a thin line mostly move along its boundaries and faces. LAK's energies aren't given.", "our tests": "From cells of 64 sites to ones of 108 or 125, r²SCAN's K changed by 1 to 11% for the own atoms of Al, Cu and Mo, by 9 µΩ·cm (over half of a value near zero) for Rh's, and by 40% for Ni in NiAl. From about 100 sites to twice as many, it changed by 7% for that jump and by 4% for one of Al in CuAl2. Twice as many images changed it by 2% or less for Mn in Cu and Nb in Al3Nb, by 3 and 12 µΩ·cm (17% and nearly all, of values near zero) for Ir in IrAl and Rh in RhSi, and by 6 to 48% for Co in Cu, Rh, Ir, W and Co2Si, whose electronic state seems to switch on the way. A band of 11 images changed it by at most 5% in five crooked jumps, and twice the broadening raised Mo's by 11%. On unrelaxed jumps in PBEsol, a rough second route through the program's own linear response gave the force at the top within about 15% in Cu and Al and 35% in Mo. The single relaxation time is untested, and matters most where electrons and holes nearly cancel.", "lab check": "This method missed its lab check. Against 14 firmly measured effective charges times resistivities, nearly all in noble or simple metals, the main method had the wrong sign in 1 (sodium, whose cold cell distorted), and erred by a factor of 1.7 on average, with a wrong sign counted as tenfold. Against 14 less certain ones it had the wrong sign in 4, and the factor was 3.3. In transition metals its sign was wrong in 3 of 4. Most measurements include the direct force, and laboratories differ severalfold. We found none for Ru, Mo, Rh, Ir, W or a compound.", "host": {"formula": "Nb", "structure": "bcc", "space group": "Im-3m (229)", "a, b and c in r²SCAN, Å": [3.304, 3.304, 3.304]}, "jump": {"sites": "from the Nb site to another", "length, Å": 2.86, "in units of a, b and c": [0.5, 0.5, 0.5]}, "result": {"about": "K is the current's work over the whole jump, divided by the jump's length, the charge e and the current density. It's negative where the atom is pushed along the electrons' flow, towards the anode, and K over the metal's resistivity is the wind's part of this jump's effective charge Z*. The field's direct force isn't in it. An element's measured Z* combines all the jumps that carry it through the crystal, and a solute's also has the flow of vacancies around it.", "the wind's coefficient K, in µΩ·cm, for a current along the jump": {"r²SCAN": 49, "PBEsol": 47, "RPBE": 51, "LAK": 55}, "K with the Fermi level 0.05 eV lower and higher, in r²SCAN": [50, 51], "direction": "As calculated, with the current along the jump, the wind pushes it against the electrons' flow in each method, and their range is 16% of their mean. K's real sign may be the opposite, since this method often had the wrong sign against the few, uncertain measurements in transition metals.", "the size of its mean force at 10 MA/cm², in r²SCAN, eV/µm": 0.049, "the highest energy over the start, with no current, eV": {"r²SCAN": 0.79, "PBEsol": 0.72, "RPBE": 0.64}, "rates": {"about": "The common logarithm of (kT/h) exp(−E/kT), per second, for this jump once the vacancy is there, with the highest energy as E. The prefactor is assumed, so it may be a power of ten or two off. In our tests, larger cells changed such barriers by up to 7%, or by up to about 2.5 powers of ten at 105 °C.", "105 °C": {"r²SCAN": 2.4, "PBEsol": 3.3, "RPBE": 4.4}, "400 °C": {"r²SCAN": 7.2, "PBEsol": 7.8, "RPBE": 8.4}}}, "along the path, in r²SCAN": {"the atom's progress along the jump at each image, Å": [0.02, 0.27, 0.54, 0.84, 1.14, 1.43, 1.73, 2.03, 2.32, 2.6, 2.85], "energy at each image, eV": [0.0, 0.1, 0.3, 0.54, 0.72, 0.79, 0.72, 0.54, 0.3, 0.1, 0.0], "K in each stretch between images, µΩ·cm": [83, 75, 54, 29, 16, 15, 29, 54, 75, 83], "its nearest atoms in r²SCAN, Å": {"at the start": ["3 Nb at 2.85", "3 Nb at 2.89", "1 Nb at 2.93", "3 Nb at 3.15", "2 Nb at 3.29", "1 Nb at 3.30"], "at the top": ["6 Nb at 2.78"]}, "the whole defect's resistivity, µΩ·cm per at.%": {"by our script, with Ziman's formula, along the jump": {"at the start": 8.74, "at the middle image": 8.38}, "at the start, as a mean over directions": {"by that formula": 8.89, "by the program's own solver, in r²SCAN": 8.81}}}, "series": ["The electrons' wind on dissolved Zn in conductors for wiring", "The electrons' wind on atoms that jump 2.86 Å into a vacancy of Nb"], "structures, in r²SCAN": {"crystal": {"primitive vectors, Å": [[-1.6522, 1.6522, 1.6522], [1.6522, -1.6522, 1.6522], [1.6522, 1.6522, -1.6522]], "atoms, Å": ["Nb 0 0 0"], "supercell, in primitive vectors": [[4, 0, 0], [0, 4, 0], [0, 0, 4]]}, "the jump's two sites, Å": [[0.0, 0.0, 0.0], [1.6522, 1.6522, 1.6522]], "the atom and its nearest at the start, from its first site": ["Zn 0.009 0.01 0.012", "Nb -1.644 -1.642 1.645", "Nb 1.642 -1.641 -1.645", "Nb -1.644 1.64 -1.646", "Nb 1.646 -1.714 1.648", "Nb -1.717 1.646 1.648", "Nb 1.645 1.646 -1.717", "Nb -1.681 -1.68 -1.68", "Nb 3.155 0.106 0.11", "Nb 0.104 3.158 0.106", "Nb 0.102 0.102 3.162", "Nb -3.283 -0.014 -0.015", "Nb -0.012 -3.284 -0.013", "Nb -0.015 -0.015 -3.288", "Nb 0.024 3.258 3.259", "Nb 3.259 3.258 0.025", "Nb 3.261 0.023 3.262"], "the atom and its nearest at the top, from its first site": ["Zn 0.826 0.826 0.826", "Nb 1.626 -1.71 1.627", "Nb 0.026 3.362 0.025", "Nb 3.366 0.027 0.028", "Nb -1.713 1.625 1.625", "Nb 1.629 1.627 -1.715", "Nb 0.023 0.025 3.367", "Nb 0.041 3.208 3.208", "Nb 1.611 -1.556 -1.556", "Nb 3.21 0.044 3.21", "Nb -1.558 1.608 -1.557", "Nb -1.561 -1.56 1.611", "Nb 3.213 3.212 0.041", "Nb 3.24 3.238 3.233", "Nb -1.588 -1.586 -1.581", "Nb 1.631 4.987 1.632", "Nb 0.021 -3.335 0.02", "Nb -3.336 0.019 0.018", "Nb 4.988 1.633 1.634", "Nb 1.635 1.634 4.988", "Nb 0.017 0.018 -3.336"]}, "run_times": ["r²SCAN relaxation of the perfect crystal (1 atoms): 4 s on 8 vCPUs (AMD EPYC).", "r²SCAN relaxations and nudged elastic band in the DFT code (63 atoms): 6,431 s on 16 vCPUs (AMD EPYC 9755).", "r²SCAN single points along a jump, with their models in local orbitals, in the DFT code (63 atoms): 1,557 s on 16 vCPUs (AMD EPYC 9755).", "PBEsol stresses of the perfect crystal, for its volume, in the DFT code (1 atoms): 7 s on 8 vCPUs (AMD EPYC).", "PBEsol single points along a jump, with their models in local orbitals, in the DFT code (63 atoms): 627 s on 16 vCPUs (AMD EPYC).", "RPBE stresses of the perfect crystal, for its volume, in the DFT code (1 atoms): 7 s on 8 vCPUs (AMD EPYC).", "RPBE single points along a jump, with their models in local orbitals, in the DFT code (63 atoms): 1,385 s on 16 vCPUs (AMD EPYC 9755).", "LAK stresses of the perfect crystal, for its volume, in the DFT code (1 atoms): 10 s on 8 vCPUs (AMD EPYC).", "LAK single points along a jump, with their models in local orbitals, in the DFT code (63 atoms): 1,468 s on 16 vCPUs (AMD EPYC 9755).", "r²SCAN residual resistivity in the DFT code (63 atoms): 191 s on 16 vCPUs (Intel Xeon 6975P-C)."]}